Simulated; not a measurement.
{"formula": "Rb2Ni2PtS4", "space_group": "Fmmm", "property": "spin–orbit splittings at the band edges", "method": {"name": "r²SCAN with spin–orbit coupling", "program": "dft", "known_error": "In our tests on 11 semiconductors with no atom heavier than tellurium, r²SCAN's split-off energies were typically 5% under the measured ones (in Carrier and Wei, arXiv:cond-mat/0403409), while its gaps are usually too narrow, and its spin splittings have had only one test against measurement (Sakano et al., arXiv:1205.3005)."}, "notes": ["The bands, and so the gap, were made self-consistent with spin–orbit coupling, with no atom moved.", "The crystal has an inversion, which with time reversal keeps every level twofold, so no band's spins are split.", "Coordinates of k are in the reciprocal axes of the conventional cell.", "The remaining notes are on the crystal's structure and ground state.", "The gap in r²SCAN is typically 20 to 30% too narrow, by our tests."], "values": {"r²SCAN_gap_without_the_coupling_eV": 1.21, "r²SCAN_gap_with_the_coupling_eV": 1.17, "valence_top_at": "Γ", "conduction_bottom_at": "near k = (0.4, 0.33, 1)", "valence_spin_splitting_meV": 0, "valence_spin_splitting_coefficient_α_eV_Å": 0, "conduction_spin_splitting_meV": 0, "conduction_spin_splitting_coefficient_α_eV_Å": 0}, "structure": {"cell": {"a": 5.859, "b": 10.541, "c": 13.53}, "sites": [["Rb", "8i", 0, 0, 0.3412], ["Ni", "8e", 0.25, 0.25, 0], ["Pt", "4a", 0, 0, 0], ["S", "16m", 0, 0.1741, 0.1078]], "relaxed_in": "r²SCAN", "starting_structure": "a calculated one from the Open Quantum Materials Database"}, "ground_state": {"method": "r²SCAN", "program": "dft", "energy_above_hull_meV_per_atom": 10, "magnetic_order": "none"}, "notes_on_the_results": {"notes": ["Without the coupling, neither edge is a threefold level that lies clear of the other bands, so no split-off energy is given."]}, "run_times": {"this_property": ["r²SCAN+SOC single point with band energies (9 atoms, 48 k-points, with a search for the band edges over many further k-points): 5 s on 16 vCPUs (AMD EPYC)."]}}